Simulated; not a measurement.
{"formula": "BiMgO3", "space_group": "R-3", "property": "dielectric response", "method": {"name": "r²SCAN perturbation theory, at 0 K", "program": "dft", "known_error": "In our tests of r²SCAN on salts of Pb or Bi, without spin–orbit coupling, the static permittivity was typically 17% from the measured one and up to 68% (12 crystals), and no electronic permittivity under 10 was compared with a measurement."}, "notes": ["The indices and the reflectance, at normal incidence, hold well below the gap and above the vibrations, and the polarisability is by Clausius and Mossotti's relation. A single permittivity is a mean over directions, and the single index and the reflectance follow from the mean electronic permittivity. The principal indices are listed lowest first, and the birefringence is their spread.", "Tensors have x along a and y in the plane of a and b, and a Born tensor is that of the atom at its site's listed position, with a row for each direction of the field. An element's sites are numbered in the structure's order.", "The listed frequencies are harmonic, at Γ and transverse, with each degenerate set given once. Stability away from Γ wasn't calculated.", "The remaining notes are on the crystal's structure and ground state.", "The gap in r²SCAN is typically 20 to 30% too narrow, by our tests."], "caution": "Some of these results are doubtful; see the notes after them.", "values": {"static_permittivity": 21.8, "electronic_permittivity": 6.02, "ionic_permittivity": 15.8, "refractive_index": 2.45, "principal_refractive_indices": [2.442, 2.46, 2.46], "birefringence": 0.018, "reflectance_below_the_gap": 0.177, "electronic_polarisability_Å3_per_formula_unit": 10.1, "static_permittivity_tensor": [[23.2, 0, 0], [0, 23.2, 0], [0, 0, 19.1]], "electronic_permittivity_tensor": [[6.05, 0, 0], [0, 6.05, 0], [0, 0, 5.96]], "born_charges_e": [{"site": "Bi1", "mean": 5.24, "tensor": [[4.68, -1.49, 0], [1.49, 4.68, 0], [0, 0, 6.37]]}, {"site": "Bi2", "mean": 4.81, "tensor": [[5.2, 0.83, 0], [-0.83, 5.2, 0], [0, 0, 4.03]]}, {"site": "Mg", "mean": 2.08, "tensor": [[2.2, -0.2, 0], [0.2, 2.2, 0], [0, 0, 1.86]]}, {"site": "O", "mean": -2.37, "tensor": [[-2.45, 0.72, -0.98], [0.36, -2.31, 0.85], [-0.78, 0.61, -2.35]]}], "infrared_active_frequencies_cm-1": [96, 120, 176, 212, 248, 274, 324, 371, 496, 548], "permittivity_that_each_adds": [0.27, 5.98, 0.97, 1.72, 0.76, 1.53, 0.43, 2.72, 0.99, 0.41], "other_optical_frequencies_cm-1": [218, 227, 346, 371, 390, 423, 530, 586], "highest_polar_longitudinal_frequency_cm-1": 632}, "structure": {"cell": {"a": 5.568, "c": 15.047}, "sites": [["Bi", "3a", 0, 0, 0], ["Bi", "3b", 0, 0, 0.5], ["Mg", "6c", 0, 0, 0.1986], ["O", "18f", 0.0157, 0.2981, 0.9088]], "relaxed_in": "r²SCAN", "starting_structure": "a guess, made by putting other elements into another crystal's structure, and relaxing or resizing it with learned potentials"}, "ground_state": {"method": "r²SCAN", "program": "dft", "energy_above_hull_meV_per_atom": 99, "magnetic_order": "none"}, "notes_on_the_results": {"notes": ["The k-mesh may be coarse for the vibrations. It wasn't refined further, since a small error in their forces would change the static permittivity by under 4%.", "The least direct gap is only 1.48 eV in r²SCAN, whose gaps are usually too narrow, and spin–orbit coupling is left out, so the electronic permittivity and the figures that follow from it may be far off.", "Of the 15.8 that the ions add to the mean permittivity, 5.98 comes from the vibration at 120 cm⁻¹ (kinetic energy 81% Bi and 19% O), 2.72 from that at 371 cm⁻¹ (62% O and 34% Mg) and 1.72 from that at 212 cm⁻¹ (81% O and 14% Mg). The lowest vibration that adds 0.1 or more is at 96 cm⁻¹ (76% Bi and 15% Mg), and adds 0.27. The polar vibrations' mean frequency, weighted by what each adds and taken over inverse squares, is 166 cm⁻¹.", "The lowest optical vibration's kinetic energy is 76% Bi and 15% Mg, and the highest one's 100% O.", "The structure's symmetry forbids piezoelectricity.", "The remaining notes are on the crystal's structure and ground state.", "Learned potentials relaxed some other structures of this formula and put them higher, and DFT didn't calculate them, so one may still be lower."]}, "run_times": {"this_property": ["r²SCAN DFPT Γ-point phonons, permittivity and Born charges with their ground state (10 atoms, 196 k-points, further k-points of its own for the field's response): 53 s on 16 vCPUs (Intel Xeon)."]}}